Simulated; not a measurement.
{"capacitor": "A film of tetragonal (P4mm) PbTiO₃ (001), 17 cation planes thick, ending in PbO, at the polar bulk's lattice, between Au(001) electrodes", "model": "It's a periodic stack at 0 K, which starts as one domain with abrupt, coherent interfaces, though the search may move their outermost anions. One slab of the electrode joins the film's top to the next image's bottom, which shorts the capacitor. The cell's area is 15.0 Å², each plane has 1 of the film's cations, and the electrodes are strained onto it. All but three planes at each face of the film move sideways as one, so in its middle the octahedra can't tilt, nor the film polarise in its plane. Each electrode is centred on the fourfold axis of a simple perovskite's cell, and the stack is held to whatever symmetry it has.", "method": "Plane-wave PAW DFT in VASP 6.6.1 at 520 eV, with 6 irreducible k-points, Gaussian smearing of 0.15 eV and no spin. For each face the learned potential PET-MAD proposed structures, from the registries that keep a simple perovskite's fourfold axis, at one orientation of the electrode. Where it found several low ones, they were ranked by three DFT steps each, in a film of 9 cation planes whose middle was held as in the bulk. The whole stack's atoms and its third cell vector were then relaxed in r²SCAN+rVV10, with PET-MAD proposing the steps. Every other method is a single point on that structure. A barrier is the distance from the Fermi level to the film's band edge, extrapolated to its outermost cations along the straight line of the electrostatic potential at its middle's atoms, whose slope is the field. In a polar (001) fluorite that line is fitted with a tail from each face, which falls to 31% a plane, so its field is the one that the middle would have without the faces' distortions. r²SCAN+rVV10's edges are those of a crystal that repeats the film's middle, on a Γ-centred mesh and without spin–orbit coupling. Each other method's edges are those, moved by its difference from r²SCAN+rVV10 in the bulk. r²SCAN+rVV10, PBEsol, LDA and RPBE, whose gaps are too small, are each self-consistent in the whole stack, as is TASK, whose gap is wider. The values with HSE06's edges keep r²SCAN+rVV10's potential and Fermi level in the stack. HSE06's shift of the bulk's edges is calculated with the PAW file Pb_d, and everything else with Pb_d_GW. The polarisation is the Berry phase of the crystal that repeats the middle, and the displacement field adds the electrons' response to the film's field, by PBEsol's optical permittivity. A layer's offset is null where it lacks a fifth or more of the bulk's anions. A contact is a pair within 1.2 times the sum of its covalent radii, and isn't a bond where anions lie between two metals.", "known_errors": "These ideal interfaces miss our marks against measured ones, which are rough, oxidised and full of defects. Our 52 barriers with HSE06's edges are a mean of 0.6 eV (28%) off, counting three that we couldn't calculate as wholly wrong, and their changes between electrodes 0.47 eV (94%), with 71% of signs right. In GaN the Fermi level always came out too near the valence band, by up to 1.2 eV. In our own tests, HSE06 in the whole stack differed from its edges alone by a mean of 0.15 eV, and by up to 0.7 (25%). An electrode twice as thick moved two stacks' barriers by up to 0.07 eV (3%), and Quantum ESPRESSO matched VASP's PBEsol barriers to a mean of 0.01 eV (under 1%). The barriers' changes on switching also miss our mark. Eight are a mean of 0.7 eV (130%) from measured ones, which is worse than guessing no change. SrRuO₃'s screening length on BaTiO₃ is 2.1 and 3.4 times two measured ones. An electrode twice as thick moved two stacks' changes by 0.05 eV (14 and 10%). Faces of nearly the same energy can have very different barriers, and the search can miss a lower one. Between HfO₂, Hf₀.₅Zr₀.₅O₂ and ZrO₂ on one electrode, beyond the usual shift between those films, 30% of the barriers differed by over 0.25 eV (14% of their mean), and the worst by 2.5 eV, which can reverse the change on switching. So such a difference may come from the face that was found, and not from the film or electrode.", "numerical_checks": "The relaxation took 13 DFT points, and left a largest force of 0.022 eV/Å. A single point with spin ended with no moment over 0.05 µB. A finer k-mesh moves PBEsol's barriers by up to 0.050 eV (3.0% of its gap), and the voltage across the film from -0.996 to -1.062 V (by 7%).", "doubts": ["The electrode is strained by up to 5.7%.", "Some of these results are doubtful; see the notes after them."], "the_film's_bulk": {"lattice": "stress-free", "atoms_in_its_cell": 5, "that_cell's_r²SCAN+rVV10_edges_A": [3.879, 3.879, 4.179], "angles_deg": [90.0, 90.0, 90.0], "gaps_eV": {"r²SCAN+rVV10": 2.04, "PBEsol": 1.7, "LDA": 1.64, "RPBE": 1.78, "TASK": 2.55, "HSE06": 2.94}, "the_polar_phase's_r²SCAN+rVV10_polarisation_across_the_film_uC_per_cm2": 91.8, "its_PBEsol_optical_permittivity": 6.77}, "the_electrodes": {"crystal": "fcc Au", "face": "Au(001)", "r²SCAN+rVV10_bulk_a_b_c_A": [4.112, 4.112, 4.112], "principal_strains_to_fit_the_film_percent": [-5.7, -5.7], "atomic_planes": 5, "atoms_in_its_first_plane": {"Au": 2}}, "on_switching": {"about": "The downward state is the upward one inverted. Each electrode keeps one registry in both polarities, but its bonding can change. The effective screening length is ε₀ times the barrier's change over the displacement field's, and is negative where that bonding outweighs the imperfect screening.", "either_electrode": {"electron_barrier_with_the_polarisation_pointing_away_less_towards_it_eV": {"r²SCAN+rVV10": 1.12, "PBEsol": 1.0, "LDA": 1.01, "RPBE": 1.05, "TASK": 1.39, "the_methods_agree_in_sign": "yes", "PBEsol_on_a_finer_k-mesh": 1.06}, "r²SCAN+rVV10_effective_screening_length_A": 0.075}}, "polarised_upwards": {"outcome": "It stays polar, with 74% of the bulk's polarisation across its middle.", "between_the_outermost_cation_planes_A": 32.43, "barriers_at_the_bottom_and_top_eV": {"HSE06's edges on r²SCAN+rVV10's line-up": {"for_electrons": [2.06, 0.94], "for_holes": [0.82, 1.93]}, "r²SCAN+rVV10": {"for_electrons": [1.53, 0.42], "for_holes": [0.44, 1.56]}, "PBEsol": {"for_electrons": [1.31, 0.31], "for_holes": [0.32, 1.32]}, "LDA": {"for_electrons": [1.26, 0.25], "for_holes": [0.31, 1.33]}, "RPBE": {"for_electrons": [1.36, 0.31], "for_holes": [0.36, 1.41]}, "TASK": {"for_electrons": [1.89, 0.5], "for_holes": [0.6, 1.99]}, "PBEsol_on_a_finer_k-mesh": {"for_electrons": [1.36, 0.3], "for_holes": [0.27, 1.33]}}, "upward_field_in_the_film_MV_per_cm": {"r²SCAN+rVV10": -3.4, "PBEsol": -3.1, "LDA": -3.1, "RPBE": -3.2, "TASK": -4.3}, "r²SCAN+rVV10_in_the_middle": {"upward_polarisation_of_its_structure_at_no_field_uC_per_cm2": 68.2, "upward_displacement_field_uC_per_cm2": 66.1, "strain_across_the_film_percent": -2.8}, "r²SCAN+rVV10_cation_planes_from_the_bottom": {"height_A": [0.0, 1.83, 3.99, 5.92, 8.04, 9.98, 12.11, 14.04, 16.17, 18.1, 20.23, 22.16, 24.28, 26.22, 28.35, 30.29, 32.43], "cations'_offset_above_their_layer's_anions_A": [0.35, 0.2, 0.33, 0.24, 0.31, 0.25, 0.31, 0.25, 0.31, 0.25, 0.31, 0.25, 0.31, 0.25, 0.31, 0.24, 0.33], "that_offset_in_the_bulk_A": [0.47, 0.34, 0.47, 0.34, 0.47, 0.34, 0.47, 0.34, 0.47, 0.34, 0.47, 0.34, 0.47, 0.34, 0.47, 0.34, 0.47], "states_at_the_Fermi_level_per_eV_and_cation": [0.11, 0.023, 0.0038, 0.0011, 0.00012, 6.2e-05, 3.6e-06, 4.3e-06, 8.4e-06, 2.2e-06, 6.7e-05, 6.9e-05, 0.00064, 0.00083, 0.0074, 0.017, 0.15], "cations'_mean_Bader_charge_e": [1.42, 2.31, 1.44, 2.31, 1.43, 2.31, 1.43, 2.31, 1.43, 2.32, 1.43, 2.32, 1.43, 2.32, 1.43, 2.31, 1.24]}, "r²SCAN+rVV10_interfaces": {"bottom": {"outermost_cations_to_the_electrode's_first_plane_A": 2.69, "that_plane's_buckling_A": 0.32, "outermost_non-metals'_heights_beyond_those_cations_A": {"O": [0.35]}, "contacts_from_the_film_to_the_electrode": [{"pair": "O–Au", "per_nm2": 6.6, "shortest_and_mean_A": [2.17, 2.17]}, {"pair": "Pb–Au", "per_nm2": 6.6, "shortest_and_mean_A": [2.85, 2.85]}], "Bader_charge_of_the_electrode's_nearer_half_e_per_nm2": 0.94, "outermost_non-metals'_mean_Bader_charges_e": {"O": -1.15}, "search": "PET-MAD relaxed 4 structures, and DFT tried 2. In J/m² over the chosen one, as the mean of both polarities, they had 0.00, 0.22 in r²SCAN+rVV10, roughly, and 0.00, 0.22 on PET-MAD."}, "top": {"outermost_cations_to_the_electrode's_first_plane_A": 2.78, "that_plane's_buckling_A": 0.05, "outermost_non-metals'_heights_beyond_those_cations_A": {"O": [-0.33]}, "contacts_from_the_film_to_the_electrode": [{"pair": "Pb–Au", "per_nm2": 6.6, "shortest_and_mean_A": [2.81, 2.81]}], "Bader_charge_of_the_electrode's_nearer_half_e_per_nm2": -1.73, "outermost_non-metals'_mean_Bader_charges_e": {"O": -1.18}, "search": "PET-MAD relaxed 4 structures, and DFT tried 2. In J/m² over the chosen one, as the mean of both polarities, they had 0.00, 0.22 in r²SCAN+rVV10, roughly, and 0.00, 0.22 on PET-MAD."}}, "r²SCAN+rVV10_structure": {"formula": "Pb9O25Ti8Au10", "cell_A": [[3.879, 0.0, 0.0], [0.0, 3.879, 0.0], [0.0, 0.0, 46.936]], "atoms_x_y_z_A": "Au 1.94 0.00 -4.94; Au 0.00 1.94 -4.94; Au 0.00 0.00 -2.85; Au 1.94 1.94 -2.53; O 1.94 1.94 -0.35; Pb 0.00 0.00 0.00; O 1.94 0.00 1.63; O 0.00 1.94 1.63; Ti 1.94 1.94 1.83; O 1.94 1.94 3.66; Pb 0.00 0.00 3.99; O 1.94 0.00 5.67; O 0.00 1.94 5.67; Ti 1.94 1.94 5.92; O 1.94 1.94 7.73; Pb 0.00 0.00 8.04; O 1.94 0.00 9.74; O 0.00 1.94 9.74; Ti 1.94 1.94 9.98; O 1.94 1.94 11.80; Pb 0.00 0.00 12.11; O 1.94 0.00 13.80; O 0.00 1.94 13.80; Ti 1.94 1.94 14.04; O 1.94 1.94 15.86; Pb 0.00 0.00 16.17; O 1.94 0.00 17.86; O 0.00 1.94 17.86; Ti 1.94 1.94 18.10; O 1.94 1.94 19.92; Pb 0.00 0.00 20.23; O 1.94 0.00 21.91; O 0.00 1.94 21.91; Ti 1.94 1.94 22.16; O 1.94 1.94 23.97; Pb 0.00 0.00 24.28; O 1.94 0.00 25.97; O 0.00 1.94 25.97; Ti 1.94 1.94 26.22; O 1.94 1.94 28.03; Pb 0.00 0.00 28.35; O 1.94 0.00 30.05; O 0.00 1.94 30.05; Ti 1.94 1.94 30.29; O 1.94 1.94 32.10; Pb 0.00 0.00 32.43; Au 1.94 1.94 35.19; Au 0.00 0.00 35.24; Au 1.94 0.00 37.50; Au 0.00 1.94 37.50; Au 0.00 0.00 39.73; Au 1.94 1.94 39.76"}}, "notes_on_the_results": {"doubts": ["In this stack, in LDA a band edge at a face is within 0.3 eV of the Fermi level or past it, which may pin that method there."]}, "run_times": ["r²SCAN+rVV10 relaxation of the film's bulk crystal in VASP (5 atoms): 538 s on 32 vCPUs (AMD EPYC).", "r²SCAN+rVV10, PBEsol, LDA, RPBE, TASK band edges of the film's bulk crystal in VASP (5 atoms): 48 s on 32 vCPUs (AMD EPYC).", "r²SCAN+rVV10, HSE06 band edges of the film's bulk crystal in VASP (5 atoms): 689 s on 32 vCPUs (AMD EPYC).", "r²SCAN+rVV10 Berry phases and PBEsol optical permittivity of the film's bulk crystal in VASP (5 atoms): 880 s on 32 vCPUs (AMD EPYC).", "r²SCAN+rVV10 relaxation of an electrode's bulk crystal in VASP (4 atoms): 206 s on 16 vCPUs (AMD EPYC).", "search for an interface's structure with the learned potential PET-MAD, 2 runs (27 atoms): 26 to 36 s each on 8 vCPUs (AMD EPYC).", "first relaxation of a capacitor with the learned potential PET-MAD, 3 runs (32 to 52 atoms): 12 to 15 s each on 8 vCPUs (AMD EPYC).", "r²SCAN+rVV10 relaxation of a capacitor in VASP, with steps from PET-MAD, 4 runs (32 to 52 atoms): 865 to 3,360 s each on 32 vCPUs (AMD EPYC, Intel Xeon).", "r²SCAN+rVV10 single point of a capacitor in VASP, with Bader charges by critic2 (52 atoms): 437 s on 32 vCPUs (Intel Xeon).", "PBEsol, LDA, RPBE single points of a capacitor in VASP (52 atoms): 263 s on 32 vCPUs (AMD EPYC).", "PBEsol single point of a capacitor in VASP (52 atoms): 552 s on 32 vCPUs (AMD EPYC).", "r²SCAN+rVV10 single point of a capacitor with spin in VASP (52 atoms): 1,687 s on 32 vCPUs (Intel Xeon).", "TASK single point of a capacitor in VASP (52 atoms): 509 s on 32 vCPUs (AMD EPYC).", "r²SCAN+rVV10 band edges and Berry phase of a crystal that repeats the film's middle in VASP (5 atoms): 138 s on 32 vCPUs (AMD EPYC)."]}